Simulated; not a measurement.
{"formula": "Sr(PF6)2", "space_group": "P-4m2", "property": "one free layer's structure and bands, and the energy to peel it off the crystal", "method": {"name": "r²SCAN+rVV10, with HSE06 for the gap that is marked so", "program": "dft", "known_error": "In our tests its exfoliation energies lay within the wide scatter of measurements for three crystals and 35% under the one measurement for a fourth, the gaps of 11 monolayers were on average a fifth narrower than tunnelling spectra give on a substrate (which itself narrows them), and the ionisation energies of three dichalcogenides were within 0.15 eV of the usual values on a substrate, so that with the narrow gaps their affinities came out 0.4 to 0.6 eV too large, while wide-gap BN's ionisation energy was 1.5 eV too small. Those tests were all without HSE06."}, "notes": ["The layer's values leave out spin–orbit coupling.", "The shortest contact between the crystal's layers is F–F.", "The layer was relaxed with about 14 Å of vacuum between its images, keeping its symmetry, and wasn't tested for distortions or unstable vibrations. Its cell is converged to about 0.3% by its stress, with any steps made between relaxations in fixed cells.", "The space group and the ground state are the bulk crystal's, as are the sizes of the errors in the later notes, though their warnings about the method hold for the layer too.", "The remaining notes are on the crystal's structure and ground state.", "The gap of a halide in r²SCAN+rVV10 is typically 25 to 35% too narrow, by our tests."], "caution": "Some of these results are doubtful; see the notes after them.", "structure": {"free_layer": {"layer_group_in_its_standard_setting": "p-4m2", "cell": {"a": 5.263, "b": 5.263, "gamma": 90.0}, "columns": ["element", "x", "y", "height_Å"], "atoms": [["Sr", 0.0, 0.0, 0.0], ["P", 0.5, 0.0, -1.956], ["P", 0.0, 0.5, 1.956], ["F", 0.5, 0.0, -3.507], ["F", 0.2814, 0.2152, -1.854], ["F", 0.2814, 0.7848, -1.854], ["F", 0.7186, 0.2152, -1.854], ["F", 0.7186, 0.7848, -1.854], ["F", 0.5, 0.0, -0.248], ["F", 0.0, 0.5, 0.248], ["F", 0.2152, 0.2814, 1.854], ["F", 0.2152, 0.7186, 1.854], ["F", 0.7848, 0.2814, 1.854], ["F", 0.7848, 0.7186, 1.854], ["F", 0.0, 0.5, 3.507]], "relaxed_in": "r²SCAN+rVV10"}, "bulk_crystal": {"cell": {"a": 5.287, "c": 7.304}, "sites": [["Sr", "1a", 0, 0, 0], ["P", "2g", 0, 0.5, 0.2646], ["F", "2g", 0, 0.5, 0.0315], ["F", "2g", 0, 0.5, 0.4773], ["F", "8l", 0.2143, 0.2824, 0.2514]], "relaxed_in": "r²SCAN+rVV10", "starting_structure": "a calculated one, made by putting other elements into a structure from the Materials Project or the Crystallography Open Database and relaxing it with the learned potential PET-OMat"}}, "values": {"exfoliation_energy_meV_per_Å2": 9.4, "exfoliation_energy_meV_per_atom": 18, "layer_band_gap_eV": 8.98, "layer_gap_is_direct": true, "layer_valence_top_at": "Γ", "layer_conduction_bottom_at": "Γ", "layer_band_gap_hse06_eV": 10.41, "layer_ionisation_energy_eV": 10.92, "layer_electron_affinity_eV": 1.94, "layer_magnetic_order": "none", "layer_thickness_between_outermost_nuclei_Å": 7.01, "layer_strain_when_freed_percent": -0.4, "layer_spacing_in_the_crystal_Å": 7.3, "shortest_contact_between_layers_Å": 2.9}, "ground_state": {"method": "r²SCAN+rVV10", "program": "dft", "energy_above_hull_meV_per_atom": 3, "magnetic_order": "none"}, "notes_on_the_results": {"notes": ["Where the edges lie is less sure than the gap, since other valleys may come close.", "In HSE06, by the DFT code, at the same positions and without spin–orbit coupling, the layer's gap is 10.41 eV, direct or nearly so. The crystal's gap in HSE06 is 10.21 eV."]}, "run_times": {"this_property": ["r²SCAN+rVV10 single point, 4 runs (15 atoms): from 12 s to 18 s (both of those: 100 k-points) on 4 vCPUs (AMD EPYC), summing to 59 s.", "r²SCAN+rVV10 relaxation in a fixed cell, 3 runs (15 atoms, 25 k-points, cell with vacuum): from 8 s to 12 s (both of those: 7 steps) on 16 vCPUs (AMD EPYC), summing to 29 s.", "r²SCAN+rVV10 single point with band energies (15 atoms, 25 k-points, bands at 38 k-points, cell with vacuum): 13 s on 16 vCPUs (AMD EPYC).", "r²SCAN+rVV10 single point with band energies (15 atoms, 25 k-points, bands at 6 k-points, cell with vacuum): 20 s on 4 vCPUs (AMD EPYC).", "HSE06 single point with band energies (15 atoms, 16 k-points, bands at 2 k-points, cell with vacuum): 32 s on 16 vCPUs (AMD EPYC).", "HSE06 single point (15 atoms, 32 k-points): 13 s on 16 vCPUs (AMD EPYC).", "Together these used 28 vCPU-minutes."]}}